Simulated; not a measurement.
{"film": "NbSi2", "face": "NbSi₂(10-12)", "precursor": "NbI5", "co_reactants": ["SiHCl3", "H2"], "about": "A calculated cycle of thermal atomic layer deposition (ALD), in growth on one face of the film itself, so it says nothing of nucleation on another material. Its values are calculated, and use a measurement only where they say so. The precursor and the process may never have been tried, and volatility wasn't calculated. * marks an adsorbed species, (g) a gas and (s) a solid. Formulas show which atoms are joined, and no multiple bonds.", "caveat": "In rev-vdW-DF2's tests of this slab with Cl, CO and an adatom, a finer k-mesh than the energies' moved an energy of adsorption by up to 0.006 eV (0.5%), a wider cell (where the site was the same) by 0.01 eV (1.0%), and more held layers by 0.03 eV (2.5%), where the percentages are of those energies' mean size.", "series": ["Thermal ALD on NbSi₂(10-12) with SiHCl3 and then H2, in which the metal's precursor changes", "Thermal ALD on NbSi₂(10-12) from NbI5, in which the co-reactant changes", "Thermal ALD from NbI5 and SiHCl3 and then H2, in which the film or its face changes"], "conditions": "NbI5 at 10 Pa for 2 s, then SiHCl3 at 100 Pa for 10 s, then H2 at 100 Pa for 10 s, each followed by 5 s in vacuum.", "method": {"slab": "The slab was cut from the crystal at rev-vdW-DF2's lattice (a = 4.810, c = 6.607 Å), and is 7.6 Å thick, with its lowest 52% of atoms held and Si outermost. In rev-vdW-DF2 it had the lowest surface energy, by only 1 to 3%, of 24 endings of 6 low-index faces that aren't polar, each in its smallest cell, at chemical potentials midway between those of the film's equilibria with its two neighbouring solids.", "dft": "Plane-wave PAW DFT in our DFT code. Each adsorbed fragment and each step was calculated alone on a slab about 11 to 14 Å wide. Learned potentials proposed poses and paths, and rev-vdW-DF2 gave the structures and the adsorbates' harmonic vibrations. r²SCAN+rVV10, optB88-vdW and RPBE are single points on those. optB88-vdW is close kin to rev-vdW-DF2, so their agreement shows little. RPBE has no dispersion, and can leave a molecule unbound on those structures, which acts as a false barrier to its landing, so its kinetics means little for bulky precursors.", "network": "The steps were listed by rule: the loss of each ligand, the scissions of small fragments, chosen transfers of H and of ligands, and the ways to volatile products. A step outside that list may be faster. A metal complex or silane that any of our cycles doses is taken only in the pose in which it lands, even where a step makes it on the face. Some have a form that is lower by 0.2 to about 2 eV, so such a step can be far too slow.", "rates": "Harmonic transition-state theory, on the adsorbates' own modes less a saddle's lowest, with those under 50 cm⁻¹ raised to that, and ideal gases with their full entropy. There's no tunnelling, and equivalent paths count once. Diffusion and a molecule's landing in its adsorbed state are assumed to have no barrier. An atom joins or leaves a solid, with no barrier, as a bare adatom. On a flat face a lone one usually lies well above the solid, so the last ligand may leave more easily at a real step or island. A metal atom can also do so with one of the face's O, as at a kink, and in a further run with one halogen. Either can give etching, which may or may not be real. Where DFT's layers of a compound film's own elements, or of Al or Zn, gather into islands, atoms also pass straight between those and the solids, which can speed etching as well as growth, though a step's values are a lone adatom's. Other atoms first have to leave theirs.", "simulation": "Our own mean-field rate equations, with 15 sites a nm² and nothing fitted to measurements, ran from the clean face for up to 100 cycles. Residues can go on building up for thousands, so even a growth that isn't marked as still changing may later fall, or stop. By-products never return, one with a metal, Si or B but no C or H leaves no faster than its vapour pressure in that functional allows (where it isn't also a reactant, and the calculated solids and 100 Pa of O2 can make it up; RPBE's is often many powers of ten above the others', and can give false etching), and the face keeps its structure. In a cycle, residues stay on top and block the face, and a solid that their chemical potentials favour is only noted. The precursor was also run by itself, on the steps that all its cycles on this face share, and once more with its metal's carbides, nitrides, oxides and phosphides free to grow and one atomic layer of the film within reach. Any carbon of its own can also become graphite, with no barrier, in a third such run, and in no other. In those three its own O, and its N except on a nitride, are crowded as its other fragments are. No other solid has a surface of its own, so the model can miss the growth of an oxide that ends a real window. The cycles ended sooner only where they repeated exactly, or were very slow to integrate. Any others are marked as still changing if their deposit varied by over 5% plus 0.005 atoms a nm² in the last 30, unless they swing. A swing's mean can depend on the time steps. The metal and each calculated compound of the film's two elements can grow, with no barrier to nucleation or to mixing, though a bare metal atom reaches a compound only through its pure solid, and one atomic layer of the earlier film can react in each cycle, or in the whole of a reactant's run by itself. Many windows rest on that depth. Si or B that nothing takes up stays adsorbed, so its dose limits itself by assumption. Bare foreign adatoms that are under 1e-20 a site name no solid, unless the face also holds islands of them, or bare carbon chains.", "crowding": "A fragment's binding weakens as in DFT's layers of it, or of one with the same two or more atoms other than H, and steeply beyond the densest, which a small cell can make too sharp for a large ligand. Any other, and NH3, is raised by the layer's spreading pressure times its van der Waals footprint, and if it's volatile by at most its binding. Any attraction in DFT's layers is left out, unless single atoms gather into islands. A gas with a calculated vapour pressure counts as volatile above 1e-4 Pa, a sharp switch that can itself start or stop the growth. Only this cycle's own layers lend their curves, so another cycle on this face may crowd the same fragment differently. A molecule that may lie on top of the layer takes almost no room, so one that evaporates slowly can pile up past a layer. A metal complex's saddle is raised as its reactants are, and any other by the mean of its two sides. There are no hydrogen bonds between unlike species, so NH3 and H2O are hindered too much. In 5678 of our rev-vdW-DF2 calculations of a fragment or a saddle in a layer of another, made after this rule was chosen, the mean rise was 0.52 eV, and 0.80 eV by this rule, whose mean error was 0.50 eV (77% of the rises' mean size). 40% of those layers were of O, CO, Cl or F, and 75% on pure metals. A full layer can jam, since a step's products need their whole size in it, which can give a false lack of growth. Growth can be very sensitive to those sizes: making one residue 7% smaller cut one cycle's a hundredfold, and giving fragments that differ only in H their own sizes, in place of one, moved some onsets by over 200 K, in several functionals alike. The model also assumes that H crowds only H, that bare metal atoms crowd only each other, that a co-reactant's own O, N, halogen, Si, B, Al or Zn species crowd only each other (but for O beside a halide or oxide precursor), and that all the rest crowd each other. In DFT's layers those groups do crowd each other. The assumption stands in for a real layer's defects and for reactions on top of it, so the groups' amounts can add up to more than a real face holds. One further run has a single group."}, "checks_against_measurements": ["This model missed our pass mark against published processes (70% of each outcome right, and temperatures within 50 K, better than guessing their median and 75% in order). So did an earlier version, whose cases guided its changes. It ran at its own doses, on flat faces, and is fitted to no case, but wasn't built blind to any. Growth counted, self-limited or not, at any temperature that the paper tried, unless one foreign solid stayed favoured. The figures are rev-vdW-DF2's. Its new cases are too few for a pass. Of 6 processes that grew the metal, it grew it in 3, but all of those are just old cases with one more dose. In 6 that grew an oxide or a nitride, it grew no metal, but nothing else either. For 7 precursors, its temperatures of decomposition were a mean 219 K from the published ones (42% of the absolute temperature; +162 K with its sign), or 120 K (23%; +40 K) if their carbon can become graphite, against 85 K for guessing their median. Many of the published ones are only upper bounds, and one is disputed. On the old cases, which are no test of the changes, it grew the metal in 19 of the 24 that did (RPBE in 4, and rev-vdW-DF2 in 2 if every adsorbate crowds every other), and wrongly in 3 of the 11 that didn't. It was off by 78 K (16%; +58 K) in 18 lowest reported temperatures of growth, against 47 K for guessing, and by 267 K (50%; +255 K) in 8 of decomposition, or 126 K (24%; +37 K) with graphite, against 86 K. Temperatures outside 50 to 650 °C count as those ends, and without graphite 9 of the 15 precursors didn't decompose below 650 °C. Most of the processes that grew the metal burn the ligands of Ru, Rh or Ir, and none confirms the model's growth from a chloride, or of a silicide or an aluminide.", "Against the tabulated enthalpies of 26 whole reactions of 12 precursors (halides, carbonyls and RuO₄), for each molecule of precursor, the mean absolute error was 1.57 eV (47% of the mean size) in rev-vdW-DF2, 1.59 (47%) in r²SCAN+rVV10, 1.94 (57%) in optB88-vdW and 1.76 (52%) in RPBE. Every one was too far uphill in every method, so the methods' spread doesn't show this error. VASP repeated three of them in all but RPBE, and was a further 0.05 to 0.36 eV uphill (2% to 13% of the error). In rev-vdW-DF2, 93 differences between them of over 0.3 eV (5.1 on average) were 15% off, and 95% had the right sign. So rev-vdW-DF2 missed our pass mark (0.5 eV and 15%). For 3 that burn two precursors' ligands, the mean absolute error was 5.53 eV (8.9% of the mean size) in rev-vdW-DF2, 4.46 (7.1%) in r²SCAN+rVV10, 5.67 (9.1%) in optB88-vdW and 4.88 (7.8%) in RPBE. So rev-vdW-DF2 missed our pass mark (the same).", "Against 15 barriers of small molecules on Ru, Rh, Ir and NiAl, derived from measurements (three are those of functionals that match molecular beams, one of them RPBE), the mean absolute error was 0.41 eV (46% of the mean size) in rev-vdW-DF2, 0.50 (55%) in r²SCAN+rVV10, 0.35 (39%) in optB88-vdW and 0.16 (18%) in RPBE. On average rev-vdW-DF2 put the 7 from the gas 0.56 eV (77%) too low, the 5 splittings on the surface 0.29 eV (31%) too low and the 3 recombinations 0.28 eV (22%) too high. In rev-vdW-DF2, 29 differences between them of over 0.2 eV (0.87 on average) were 58% off, and 86% had the right sign. So rev-vdW-DF2 missed our pass mark (0.2 eV and 25%, with differences under 50% off and 85% right in sign). RPBE met it. Trends between faces are barely tested. No measured case had a halogen, a precursor or a large ligand, or was on Mo or a silicide.", "Against 9 binding energies of H, O and small molecules on Ru, Rh and Ir, derived from measurements, the mean absolute error was 0.33 eV (29% of the mean size) in rev-vdW-DF2, 0.49 (43%) in r²SCAN+rVV10, 0.33 (29%) in optB88-vdW and 0.29 (25%) in RPBE. In rev-vdW-DF2, all of them were too strong. RPBE's error is mostly that of NH₃ and two alkanes, which it binds too weakly or not at all. In rev-vdW-DF2, 7 differences between them of over 0.2 eV (0.61 on average) were 25% off, and 100% had the right sign. So rev-vdW-DF2 missed our pass mark (0.2 eV and 25%, with differences under 50% off and 85% right in sign). Trends between faces are barely tested. No measured case had a halogen, a precursor or a large ligand, or was on Mo or a compound."], "this_network": {"fragments": 50, "steps": {"with a saddle": 63, "with no saddle on their lowest proposed path": 2, "with an estimated top": 5, "dropped, since a fragment of theirs falls apart by itself": 1}, "layers": 8}, "how_steps_are_given": "Each functional's list is the reaction energy and the barrier (electronic, in eV), and log10 of the rate constant per second at 200, 300 and 400 °C. All are for the bare face, and count from reactants that lie apart, so crowding changes them. A rate is the constant times each reactant's coverage, and a landing's is for one site at its dose's pressure. The bonds and the prefactor are rev-vdW-DF2's, and the prefactor goes with the electronic barrier at 300 °C. The lists of fastest steps rank only scissions, chosen transfers and desorption, and not additions or most other reverse steps, which may be faster.", "cycle": {"simulation": "rev-vdW-DF2's at 400 °C", "outcome": "etching; a dose converts or removes nearly all of the main solid within reach, so the amounts may depend on that assumed depth", "route": "A closed route for one unit of film, which doesn't run at any useful rate. It's pieced together from the commonest steps in any of that simulation's cycles, with a preference for taking up a co-reactant and for ordinary by-products.", "net": {"reaction": "NbI5(g) + 2 SiHCl3(g) + 9/2 H2(g) → NbSi2(s) + 6 HCl(g) + 5 HI(g)", "electronic energy, and free energy at 200, 300 and 400 °C with each gas at 1 bar, in eV": {"rev-vdW-DF2": [6.09, 3.52, 3.02, 2.53], "r²SCAN+rVV10": [6.55, 3.98, 3.48, 2.99], "optB88-vdW": [6.99, 4.42, 3.92, 3.43], "RPBE": [5.75, 3.17, 2.67, 2.18]}, "agreement": "The functionals agree on the sign at 300 °C, where they differ by up to 1.25 eV, or 38% of its mean size.", "by_other_methods": {"about": "Enthalpy at 298 K, partly from measurement. The gases and the solid's free atoms are in each method, in Gaussians, with rev-vdW-DF2's vibrations. The atoms condense by their elements' measured enthalpies of sublimation (CRC Handbook, 2000), and a compound forms from its elements in rev-vdW-DF2. It has no spin–orbit coupling, whose lowering of a heavy atom would put deposition further downhill. No rate or simulation uses it. Against the tabulated enthalpies of 12 reductions of gaseous halides and oxides by H₂, the mean absolute error was 0.46 eV (20% of the mean size) in ωB97M-V, 0.55 (23%) in ωB97M(2) and 0.35 (15%) in CCSD(T). So ωB97M-V missed our pass mark (0.5 eV and 15%). On the 26 reactions by which the slabs' methods were checked, the mean absolute error was 0.72 eV (21% of the mean size) in ωB97M-V, 0.85 (25%) in ωB97M(2) and 0.32 (9.4%) in CCSD(T). On the 3 that burn ligands, the mean absolute error was 1.68 eV (2.7% of the mean size) in ωB97M-V, 1.68 (2.7%) in ωB97M(2) and 0.32 (2.1%) in CCSD(T) (on the 1 that gave a value). No scored case had Rh or Ir.", "enthalpy_at_25_°C_eV": {"CCSD(T)": 5.04, "ωB97M-V": 4.51, "ωB97M(2)": 5.38}}}, "doses": [{"dose": "NbI5", "sum": "3/7 NbSi2(s) + NbI5(g) → 2/7 Nb5Si3(s) + 5 I*", "steps": [{"step": "NbI5(g) → NbI5*", "rev-vdW-DF2": [-3.54, 0.0, 3.5, 3.4, 3.4], "r²SCAN+rVV10": [-3.62, 0.0, 3.5, 3.4, 3.4], "optB88-vdW": [-3.32, 0.0, 3.5, 3.4, 3.4], "RPBE": [-1.53, 0.0, 3.5, 3.4, 3.4]}, {"step": "NbI5* → NbI4* + I*, with no saddle by assumption", "note": "Many starts of NbI5* fell apart as they relaxed on the learned potential PET-MAD, so the simulation lets it split and rejoin with no saddle, beside any path that has one. DFT didn't test that.", "reaction_energy_eV": {"rev-vdW-DF2": -1.44, "r²SCAN+rVV10": -1.86, "optB88-vdW": -1.37, "RPBE": -1.25}}, {"step": "NbI4* → NbI3* + I*", "rev-vdW-DF2": [-0.39, 0.19, 10.5, 10.8, 11.1], "r²SCAN+rVV10": [-0.34, 0.26, 9.7, 10.2, 10.6], "optB88-vdW": [-0.45, 0.19, 10.5, 10.9, 11.1], "RPBE": [-0.63, 0.19, 10.4, 10.8, 11.1], "bonds_at_the_saddle": "Nb–I 3.90 Å", "log10_prefactor": 12.5}, {"step": "NbI3* → NbI2* + I*", "rev-vdW-DF2": [-0.28, 0.22, 10.3, 10.7, 11.0], "r²SCAN+rVV10": [-0.14, 0.41, 8.3, 9.1, 9.6], "optB88-vdW": [-0.19, 0.25, 10.0, 10.5, 10.8], "RPBE": [0.03, 0.17, 10.8, 11.1, 11.3], "bonds_at_the_saddle": "Nb–I 3.44 Å", "log10_prefactor": 12.6}, {"step": "NbI2* → NbI* + I*", "rev-vdW-DF2": [0.16, 0.41, 8.4, 9.2, 9.7], "r²SCAN+rVV10": [0.03, 0.34, 9.2, 9.8, 10.2], "optB88-vdW": [0.14, 0.37, 8.8, 9.5, 10.0], "RPBE": [-0.37, 0.0, 13.0, 13.1, 13.1], "bonds_at_the_saddle": "Nb–I 3.42 Å", "log10_prefactor": 12.8}, {"step": "NbI* → Nb* + I*", "rev-vdW-DF2": [0.63, 0.78, 4.1, 5.5, 6.5], "r²SCAN+rVV10": [0.43, 0.81, 3.8, 5.3, 6.3], "optB88-vdW": [0.68, 0.83, 3.6, 5.1, 6.2], "RPBE": [0.87, 0.96, 2.1, 3.9, 5.2], "bonds_at_the_saddle": "Nb–I 3.80 Å", "log10_prefactor": 12.4}, {"step": "Nb* → Nb(s)", "reaction_energy_eV": {"rev-vdW-DF2": -0.3, "r²SCAN+rVV10": 0.05, "optB88-vdW": -0.34, "RPBE": -0.16}}, {"step": "5/7 NbSi2(s) → 1/7 Nb5Si3(s) + Si*", "times": "3/5", "reaction_energy_eV": {"rev-vdW-DF2": 0.27, "r²SCAN+rVV10": 0.28, "optB88-vdW": 0.15, "RPBE": 0.23}}, {"step": "3/2 Nb(s) + Si* → 1/2 Nb3Si2(s)", "times": "2/3", "reaction_energy_eV": {"rev-vdW-DF2": -1.47, "r²SCAN+rVV10": -1.74, "optB88-vdW": -1.35, "RPBE": -1.48}}, {"step": "5 Nb3Si2(s) → 3 Nb5Si3(s) + Si*", "times": "1/15", "reaction_energy_eV": {"rev-vdW-DF2": -0.16, "r²SCAN+rVV10": -0.1, "optB88-vdW": -0.27, "RPBE": -0.27}}]}, {"dose": "SiHCl3", "sum": "2/7 Nb5Si3(s) + 2 SiHCl3(g) → 10/7 NbSi2(s) + 2 HCl(g) + 4 Cl*", "steps": [{"step": "SiHCl3(g) → SiHCl3*", "times": "2", "rev-vdW-DF2": [-0.4, 0.0, 4.8, 4.8, 4.7], "r²SCAN+rVV10": [-0.4, 0.0, 4.8, 4.8, 4.8], "optB88-vdW": [-0.5, 0.0, 4.8, 4.8, 4.8], "RPBE": [0.21, 0.21, -1.0, -0.3, 0.2]}, {"step": "SiHCl3* → SiCl3* + H*", "times": "2", "rev-vdW-DF2": [-0.94, 0.14, 10.8, 11.0, 11.1], "r²SCAN+rVV10": [-0.9, 0.14, 10.7, 10.9, 11.1], "optB88-vdW": [-0.79, 0.21, 10.0, 10.3, 10.6], "RPBE": [-0.47, 0.43, 7.7, 8.4, 8.9], "bonds_at_the_saddle": "Si–H 1.55 Å", "log10_prefactor": 12.2}, {"step": "SiCl3* → SiCl2* + Cl*", "times": "2", "rev-vdW-DF2": [-0.39, 0.12, 11.2, 11.4, 11.6], "r²SCAN+rVV10": [-0.5, 0.15, 10.9, 11.1, 11.3], "optB88-vdW": [-0.38, 0.15, 10.9, 11.1, 11.3], "RPBE": [-0.44, 0.2, 10.4, 10.8, 11.0], "bonds_at_the_saddle": "Cl–Si 2.42 Å", "log10_prefactor": 12.5}, {"step": "SiCl2* → SiCl* + Cl*", "times": "2", "rev-vdW-DF2": [-0.88, 0.21, 10.2, 10.6, 10.9], "r²SCAN+rVV10": [-0.96, 0.3, 9.2, 9.8, 10.2], "optB88-vdW": [-0.76, 0.31, 9.1, 9.7, 10.1], "RPBE": [-0.69, 0.27, 9.6, 10.1, 10.4], "bonds_at_the_saddle": "Si–Cl 2.34 Å", "log10_prefactor": 12.4}, {"step": "SiCl* → Cl* + Si*", "times": "2", "rev-vdW-DF2": [-0.1, 0.69, 5.3, 6.6, 7.5], "r²SCAN+rVV10": [-0.1, 0.89, 3.1, 4.8, 5.9], "optB88-vdW": [-0.16, 0.71, 5.1, 6.4, 7.3], "RPBE": [0.0, 0.83, 3.8, 5.3, 6.4], "bonds_at_the_saddle": "Si–Cl 2.62 Å", "log10_prefactor": 12.6}, {"step": "1/7 Nb5Si3(s) + Si* → 5/7 NbSi2(s)", "times": "2", "reaction_energy_eV": {"rev-vdW-DF2": -0.27, "r²SCAN+rVV10": -0.28, "optB88-vdW": -0.15, "RPBE": -0.23}}, {"step": "Cl* + H* → HCl*", "times": "2", "rev-vdW-DF2": [1.67, 1.72, -4.6, -1.4, 0.9], "r²SCAN+rVV10": [1.86, 1.88, -6.3, -2.8, -0.3], "optB88-vdW": [1.62, 1.7, -4.4, -1.2, 1.0], "RPBE": [1.36, 1.48, -2.0, 0.8, 2.7], "bonds_at_the_saddle": "Cl–H 1.36 Å", "log10_prefactor": 13.7}, {"step": "HCl* → HCl(g)", "times": "2", "rev-vdW-DF2": [0.23, 0.23, 11.8, 12.1, 12.3], "r²SCAN+rVV10": [0.23, 0.23, 11.9, 12.1, 12.3], "optB88-vdW": [0.27, 0.27, 11.4, 11.8, 12.0], "RPBE": [-0.02, 0.0, 13.0, 13.1, 13.1], "log10_prefactor": 14.1}]}, {"dose": "H2", "sum": "9/2 H2(g) + 4 Cl* + 5 I* → 4 HCl(g) + 5 HI(g)", "steps": [{"step": "H2(g) → H2*", "times": "9/2", "rev-vdW-DF2": [-0.23, 0.0, 5.5, 5.3, 5.2], "r²SCAN+rVV10": [-0.3, 0.0, 5.8, 5.7, 5.7], "optB88-vdW": [-0.16, 0.0, 4.9, 4.8, 4.7], "RPBE": [-0.02, 0.0, 3.3, 3.5, 3.6]}, {"step": "H2* → 2 H*", "times": "9/2", "note": "Its top is the highest of several saddles.", "rev-vdW-DF2": [-0.68, 0.67, 6.6, 7.8, 8.7], "r²SCAN+rVV10": [-0.78, 0.73, 6.0, 7.3, 8.3], "optB88-vdW": [-0.68, 0.63, 7.0, 8.2, 9.1], "RPBE": [-0.61, 0.65, 6.8, 8.0, 8.9], "bonds_at_the_saddle": "H–H 0.77 Å", "log10_prefactor": 13.7}, {"step": "Cl* + H* → HCl*", "times": "4", "values": "as above"}, {"step": "HCl* → HCl(g)", "times": "4", "values": "as above"}, {"step": "H* + I* → HI*", "times": "5", "rev-vdW-DF2": [1.76, 1.87, -5.8, -2.4, 0.0], "r²SCAN+rVV10": [1.95, 1.95, -6.8, -3.1, -0.5], "optB88-vdW": [1.74, 1.84, -5.5, -2.2, 0.2], "RPBE": [1.63, 1.8, -5.1, -1.8, 0.5], "bonds_at_the_saddle": "I–H 1.71 Å", "log10_prefactor": 14.0}, {"step": "HI* → HI(g)", "times": "5", "rev-vdW-DF2": [0.38, 0.38, 11.3, 11.9, 12.2], "r²SCAN+rVV10": [0.39, 0.39, 11.2, 11.8, 12.1], "optB88-vdW": [0.38, 0.38, 11.3, 11.9, 12.2], "RPBE": [-0.09, 0.0, 13.0, 13.1, 13.1], "log10_prefactor": 15.2}]}]}, "competing_reactions": {"fastest_steps_of_each_reactant_and_ligand": {"NbI5*": [{"step": "NbI5* → NbI4* + I*", "note": "In DFT further bonds parted beyond its top.", "rev-vdW-DF2": [-1.44, 0.07, 12.0, 12.1, 12.2], "r²SCAN+rVV10": [-1.86, 0.05, 12.1, 12.2, 12.3], "optB88-vdW": [-1.37, 0.08, 11.8, 12.0, 12.1], "RPBE": [-1.25, 0.29, 9.6, 10.2, 10.5], "bonds_at_the_saddle": "Nb–I 3.54 Å", "log10_prefactor": 12.7}, {"step": "NbI5* + SiCl3* → NbI4* + SiCl3I*", "note": "In DFT further bonds parted beyond its top.", "rev-vdW-DF2": [-0.01, 0.45, 7.6, 8.5, 9.0], "r²SCAN+rVV10": [-0.47, 0.42, 8.0, 8.7, 9.3], "optB88-vdW": [-0.03, 0.55, 6.5, 7.6, 8.3], "RPBE": [-0.29, 0.74, 4.5, 5.9, 6.9], "bonds_at_the_saddle": "Nb–I 3.35 Å, I–Si 3.26 Å", "log10_prefactor": 12.4}, {"step": "NbI5* + Si* → NbI4* + SiI*", "note": "Its top isn't a converged saddle, but is held where a learned potential's was.", "rev-vdW-DF2": [-1.19, 0.6, 6.4, 7.5, 8.3], "r²SCAN+rVV10": [-1.6, 0.66, 5.7, 7.0, 7.8], "optB88-vdW": [-1.08, 0.6, 6.4, 7.5, 8.3], "RPBE": [-1.1, 0.83, 3.9, 5.5, 6.5], "log10_prefactor": 12.8}, {"step": "NbI5* → NbI5(g)", "rev-vdW-DF2": [3.54, 3.54, -18.7, -12.3, -7.9], "r²SCAN+rVV10": [3.62, 3.62, -19.5, -13.0, -8.4], "optB88-vdW": [3.32, 3.32, -16.3, -10.4, -6.2], "RPBE": [1.53, 1.53, 2.8, 5.4, 7.2], "log10_prefactor": 18.8}], "SiHCl3*": [{"step": "SiHCl3* → SiHCl3(g)", "rev-vdW-DF2": [0.4, 0.4, 12.3, 12.8, 13.1], "r²SCAN+rVV10": [0.4, 0.4, 12.3, 12.8, 13.1], "optB88-vdW": [0.5, 0.5, 11.2, 11.9, 12.4], "RPBE": [-0.21, 0.0, 13.0, 13.1, 13.1], "log10_prefactor": 16.3}, {"step": "SiHCl3* → SiHCl2* + Cl*", "note": "Its top isn't a converged saddle, but is held where a learned potential's was.", "rev-vdW-DF2": [-1.12, 0.05, 11.6, 11.7, 11.7], "r²SCAN+rVV10": [-1.18, 0.03, 11.9, 11.9, 11.9], "optB88-vdW": [-0.98, 0.14, 10.7, 10.9, 11.1], "RPBE": [-0.65, 0.27, 9.3, 9.7, 10.1], "log10_prefactor": 12.1}, {"step": "SiHCl3* → SiCl3* + H*", "values": "as above"}], "H2*": [{"step": "H2* → H2(g)", "rev-vdW-DF2": [0.23, 0.23, 13.0, 13.1, 13.1], "r²SCAN+rVV10": [0.3, 0.3, 12.4, 12.8, 13.1], "optB88-vdW": [0.16, 0.16, 13.0, 13.1, 13.1], "RPBE": [0.02, 0.02, 13.0, 13.1, 13.1], "log10_prefactor": 15.1}, {"step": "H2* → 2 H*", "values": "as above"}, {"step": "H2* + I* → HI* + H*", "rev-vdW-DF2": [1.09, 1.43, -1.1, 1.4, 3.2], "r²SCAN+rVV10": [1.16, 1.5, -1.9, 0.8, 2.7], "optB88-vdW": [1.05, 1.41, -0.9, 1.6, 3.4], "RPBE": [1.01, 1.46, -1.4, 1.1, 3.0], "bonds_at_the_saddle": "H–H 1.44 Å, H–I 1.74 Å", "log10_prefactor": 14.0}]}, "the_precursor_alone": {"about": "One dose and purge of the precursor on the clean face at 400 °C, in rev-vdW-DF2's simulation.", "gases_given_off_less_taken_up_per_nm2": {"NbI4(g)": 940, "NbI5(g)": -940, "I(g)": 870, "SiI4(g)": 10, "I2(g)": 0.17}, "left_on_each_nm2": {"I*": 5.4}, "doubt": "For its gases to leave at 400 °C, the model's crowding has to weaken their binding: NbI4's by at least 1.5 eV. On a real face they may stay, or react in another way.", "one_of_its_routes": "NbI5(g) → NbI4(g) + I(g)", "steps": [{"step": "NbI5(g) → NbI5*", "values": "as above"}, {"step": "NbI5* → NbI4* + I*, with no saddle by assumption", "values": "as above"}, {"step": "NbI4* → NbI4(g)", "rev-vdW-DF2": [4.17, 4.17, -25.0, -17.5, -12.2], "r²SCAN+rVV10": [4.41, 4.41, -27.6, -19.6, -14.0], "optB88-vdW": [3.91, 3.91, -22.3, -15.2, -10.3], "RPBE": [2.09, 2.09, -2.8, 0.8, 3.4], "log10_prefactor": 19.2}, {"step": "I* → I(g)", "rev-vdW-DF2": [2.82, 2.82, -15.5, -10.4, -6.7], "r²SCAN+rVV10": [2.89, 2.89, -16.3, -11.0, -7.3], "optB88-vdW": [2.77, 2.77, -15.0, -9.9, -6.4], "RPBE": [2.25, 2.25, -9.5, -5.4, -2.5], "log10_prefactor": 14.4}]}, "by_thermodynamics": {"about": "Each reactant's most favourable overall reaction by itself or with the film, whatever its rate, among the calculated solids and this network's gases, by rev-vdW-DF2's free energy at 300 °C.", "NbI5": {"reaction": "1.321 NbSi2(s) + NbI5(g) → 0.4643 Nb5Si3(s) + 5/4 SiI4(g)", "electronic energy, and free energy at 200, 300 and 400 °C with each gas at 1 bar, in eV": {"rev-vdW-DF2": [-0.12, -0.29, -0.32, -0.35], "r²SCAN+rVV10": [-0.27, -0.43, -0.46, -0.5], "optB88-vdW": [-0.13, -0.3, -0.33, -0.36], "RPBE": [-0.25, -0.42, -0.45, -0.48]}, "agreement": "The functionals agree on the sign at 300 °C, where they differ by up to 0.14 eV, or 36% of its mean size."}, "SiHCl3": {"reaction": "SiHCl3(g) → 1/4 Si(s) + 3/4 SiCl4(g) + 1/2 H2(g)", "electronic energy, and free energy at 200, 300 and 400 °C with each gas at 1 bar, in eV": {"rev-vdW-DF2": [-0.01, -0.08, -0.09, -0.1], "r²SCAN+rVV10": [0.0, -0.07, -0.08, -0.09], "optB88-vdW": [0.0, -0.06, -0.07, -0.09], "RPBE": [0.08, 0.01, 0.0, -0.01]}, "agreement": "The functionals disagree on the sign at 300 °C, where they differ by up to 0.09 eV."}, "H2": "none"}, "decomposition_in_the_gas": {"method": "Single points in Gaussian bases in our DFT code, on PBE0-D3(BJ) structures, for the single steps that a search with the learned potential OrbMol-v2 found likeliest. Saddles have transition-state theory's rates, and bonds that break without one a ceiling, from rejoining at every collision. The rates are for 10 Pa of the vapour in 100 Pa of N2, and are forward ones alone, so less is lost where the products rejoin. Surfaces, chains and routes of several steps aren't counted, and can be far faster. Against 5 measured rates of silanes' and aluminium alkyls' eliminations at high pressure, the rates were off by a mean factor of 18.1 in ωB97M-V, 19.8 in PBE0-D3(BJ) and 86.0 in r²SCAN-D4. As free-energy barriers, in ωB97M-V, 8 differences between them of over 0.2 eV (0.68 on average) were 29% off, and 100% had the right sign. So ωB97M-V missed our pass mark (tenfold, with differences under 50% off and 85% right in sign). No transition metal's rate was checked, nor the slowing at low pressure. These rates aren't in the simulation.", "NbI5": {"fastest_at_400_°C": "NbI5 → NbI4 + I", "doubts": ["Some of these results are doubtful; see the notes after them."], "log10 of a ceiling on the calculated channels' forward rate per second at 200, 300 and 400 °C": {"ωB97M-V": [3.8, 4.8, 5.5], "PBE0-D3(BJ)": [0.9, 2.7, 3.9], "r²SCAN-D4": [0.4, 2.3, 3.6], "ωB97M(2)": [0.5, 2.4, 3.6], "CCSD(T)": [1.1, 2.9, 4.0]}, "notes_on_the_results": {"doubts": ["ωB97M-V's energy of NbI5 → NbI4 + I is 37 kJ/mol below CCSD(T)'s 159 (both electronic), so the main value is unsure."]}}, "SiHCl3": {"fastest_at_400_°C": "SiHCl3 → SiCl2 + HCl", "log10 of the calculated channels' forward rate per second at 200, 300 and 400 °C": {"ωB97M-V": [-18.0, -12.5, -8.6], "PBE0-D3(BJ)": [-16.2, -11.0, -7.4], "r²SCAN-D4": [-15.6, -10.5, -7.0], "ωB97M(2)": [-18.8, -13.1, -9.2], "CCSD(T)": [-18.4, -12.8, -8.9]}}, "H2": {"fastest_at_400_°C": "H2 → 2 H", "log10 of a ceiling on the calculated channels' forward rate per second at 200, 300 and 400 °C": {"ωB97M-V": [-39.8, -31.6, -25.8], "PBE0-D3(BJ)": [-38.0, -30.1, -24.5], "r²SCAN-D4": [-39.4, -31.3, -25.6], "ωB97M(2)": [-39.8, -31.6, -25.8], "CCSD(T)": [-40.2, -31.9, -26.1]}}}}, "simulated_growth": {"about": "Simulated every 25 °C. Growth is the metal's atoms a nm² in the last cycle, and counts from 0.15. It's unlimited, as in chemical vapour deposition, if it's over 30 or if a dose of the precursor by itself still deposits over a quarter as much after 200 to 1,900 s of it, on the shared steps, which lack any traps or routes that this cycle's add. That deposit may then still be changing, by tenfold or more. What one reactant deposits otherwise is named at about that share, and etching is a net loss of the metal. Such rates assume an endless supply of gas. Self-limited growth needn't be saturated, since the cycle may clear the residues that stop a reactant by itself. A window is where growth is self-limited, the metal's share of the deposit is within 9 at.% of the film's, the precursor doesn't go on depositing with its residues, and no foreign solid is named. One is named only if it's favoured at the end of every dose (in unlimited growth, of the precursor's), among the elements and the incomplete set of compounds, nearly all binary, that were calculated. The face also has to hold over one atom a nm² of each of its foreign elements, even if only in whole ligands, so a solid may be favoured within a window too. Of several, the one that gains most for each of its atoms is named, though another may be more stable. Where the cycles swing, and no solid passes that test in all of them, one that passes it in over half of them is named. All four functionals put every checked deposition from a halide, a carbonyl or RuO4 too far uphill, by about half of its enthalpy's mean size, so a lack of growth, or etching, may be false even where they agree.", "doubt": "NbI4 leaves as fast as its vapour pressure in the model allows at 75 °C in rev-vdW-DF2; 75 °C in r²SCAN+rVV10; 125 to 200 °C in optB88-vdW. That rate is an upper bound, and the pressure can be several powers of ten off, so any etching, onset or end of growth there is unsure. In rev-vdW-DF2 NbI5's dose is over 10,000 times its vapour pressure at 50 to 75 °C, so it would probably just condense there. The model doesn't let it, so any growth there may be false. In rev-vdW-DF2 at 225 to 400 °C a dose converts or removes nearly all of the main solid in the one layer within reach, so with a deeper reach it might go on. Near or below the simulated amounts of Cl* and I*, DFT's layers rebuild the face or react, so their saturation is unsure, and a real face may go on reacting.", "rev-vdW-DF2": {"outcomes": {"50 to 75 °C": "no growth of NbSi2", "100 °C": "no growth of NbSi2, with solid Nb3I8 favoured", "125 °C": "no growth of NbSi2, with solid NbI4 favoured", "150 °C": "no growth of NbSi2, with solid Nb3I8 favoured", "175 to 200 °C": "etching", "225 to 650 °C": "etching; a dose converts or removes nearly all of the main solid within reach, so the amounts may depend on that assumed depth"}, "°C": [100, 150, 200, 250, 300, 350, 400], "Nb in a cycle": [0, -0.014, -0.81, -5.0, -5.0, -5.0, -5.0], "Si in a cycle": [0, -0.028, -1.6, -10, -10, -10, -10], "Nb from the precursor alone": ["etches all within reach", "etches all within reach", "etches all within reach", "etches all within reach", "etches all within reach", "etches all within reach", "etches all within reach"], "still_changing_in_the_last_cycle": "75 °C", "at_150_°C_where_the_cycles_give_no_growth": {"left_on_each_nm2": {"I*": 6.5, "Cl*": 6.5, "H*": 2.0}}}, "r²SCAN+rVV10": {"outcomes": {"50 to 75 °C": "no growth of NbSi2", "100 °C": "no growth of NbSi2, with solid NbI4 favoured", "125 to 150 °C": "no growth of NbSi2, with solid Nb3I8 favoured", "175 to 225 °C": "etching", "250 to 650 °C": "etching; a dose converts or removes nearly all of the main solid within reach, so the amounts may depend on that assumed depth"}, "°C": [100, 150, 200, 250, 300, 350, 400], "Nb in a cycle": [0, 0, -0.91, -2.1, -5.0, -5.0, -5.0], "Si in a cycle": [0, 0, -1.8, -4.3, -10, -10, -10], "Nb from the precursor alone": [0, "etches all within reach", "etches all within reach", "etches all within reach", "etches all within reach", "etches all within reach", "etches all within reach"], "still_changing_in_the_last_cycle": "75 °C", "at_150_°C_where_the_cycles_give_no_growth": {"left_on_each_nm2": {"I*": 6.6, "Cl*": 6.5, "H*": 2.1}}}, "optB88-vdW": {"outcomes": {"50 to 75 °C": "no growth of NbSi2", "100 to 125 °C": "no growth of NbSi2, with solid Nb3Cl8 favoured", "150 °C": "no growth of NbSi2", "175 °C": "etching", "200 to 650 °C": "etching; a dose converts or removes nearly all of the main solid within reach, so the amounts may depend on that assumed depth"}, "°C": [100, 150, 200, 250, 300, 350, 400], "Nb in a cycle": [0, -0.094, -5.0, -5.0, -5.0, -5.0, -5.0], "Si in a cycle": [0, -0.19, -10, -10, -10, -10, -10], "Nb from the precursor alone": [0, "etches all within reach", "etches all within reach", "etches all within reach", "etches all within reach", "etches all within reach", "etches all within reach"], "still_changing_in_the_last_cycle": "75 to 100 °C", "earlier_cycles_that_did_grow_where_the_last_doesn't,_if_ten_or_more": {"125 °C": 14}, "at_150_°C_where_the_cycles_give_no_growth": {"left_on_each_nm2": {"Cl*": 6.0, "H*": 1.9, "NbI3*": 1.7, "I*": 1.6}}}, "RPBE": {"outcomes": {"50 to 75 °C": "etching", "100 to 650 °C": "etching; a dose converts or removes nearly all of the main solid within reach, so the amounts may depend on that assumed depth"}, "°C": [100, 150, 200, 250, 300, 350, 400], "Nb in a cycle": [-3.0, -5.0, -5.0, -5.0, -5.0, -5.0, -5.0], "Si in a cycle": [-6.0, -10, -10, -10, -10, -10, -10], "Nb from the precursor alone": ["etches all within reach", "etches all within reach", "etches all within reach", "etches all within reach", "etches all within reach", "etches all within reach", "etches all within reach"]}, "rev-vdW-DF2, if every adsorbate crowds every other": {"50 to 75 °C": "no growth of NbSi2", "100 to 125 °C": "no growth of NbSi2, with solid NbI4 favoured", "150 to 175 °C": "no growth of NbSi2, with solid Nb3I8 favoured", "200 to 275 °C": "etching", "300 to 650 °C": "etching; a dose converts or removes nearly all of the main solid within reach, so the amounts may depend on that assumed depth"}, "rev-vdW-DF2, if a metal atom can join or leave the film with one halogen, as at a kink": {"50 to 100 °C": "no growth of NbSi2", "125 °C": "etching", "150 to 650 °C": "etching; a dose converts or removes nearly all of the main solid within reach, so the amounts may depend on that assumed depth"}}, "one_simulated_cycle": {"about": "Cycle 4 of rev-vdW-DF2's simulation at 400 °C, on each nm². Only the largest amounts are given.", "doses": [{"dose": "NbI5", "gases_given_off_less_taken_up": {"NbI4(g)": 940, "NbI5(g)": -930, "I(g)": 870, "SiI4(g)": 10, "I2(g)": 0.17}, "left_after_its_purge": {"I*": 5.4, "Cl*": 0.54}, "change_in_solids": {"NbSi2(s)": -5.0}}, {"dose": "SiHCl3", "gases_given_off_less_taken_up": {"SiHCl3(g)": -9.7, "SiCl2(g)": 9.7, "HCl(g)": 3.9, "H2(g)": 2.8, "HI(g)": 0.17, "SiH2Cl2(g)": 0.013}, "left_after_its_purge": {"Cl*": 6.4, "I*": 5.2}, "change_in_solids": {}}, {"dose": "H2", "gases_given_off_less_taken_up": {"HCl(g)": 5.8, "H2(g)": -3.9, "HI(g)": 1.9}, "left_after_its_purge": {"I*": 3.3, "Cl*": 0.54}, "change_in_solids": {}}]}, "simulated_window_up_to_400_°C": {"rev-vdW-DF2": "none", "r²SCAN+rVV10": "none", "optB88-vdW": "none", "RPBE": "none", "agreement": "No functional has one.", "rev-vdW-DF2, if every adsorbate crowds every other": "none", "rev-vdW-DF2, if a metal atom can join or leave the film with one halogen, as at a kink": "none"}}